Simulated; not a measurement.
{"property": "binding of a point defect to a dislocation", "host": "InP", "host_structure": "zinc-blende", "dislocation": "30° Shockley partial", "burgers_vector": "1/6⟨112⟩, 2.41 Å long", "line": "⟨110⟩", "glide_plane": "{111}", "core": "P core", "form": "glide set, with its core atoms paired along the line", "defect": "S in place of P", "series": ["Substitutes for P, and its vacancy, at the 30° Shockley partial (P core) in InP, by defect", "S in place of P at the dislocations of InP, by dislocation"], "definition": "The defect's energy in the perfect crystal less that at its best place found at the core, each over the same cell without it, so that a positive value means attraction. The defect is defined by the atoms added and removed, and may take any shape. The main value has the Fermi level at the middle of each method's own gap, and on each side the charge that HSE06 makes stable there, among those found. The cores' own bands keep their filling.", "cell": "A periodic cell of 576 atoms, 16.7 Å long along the line, has two straight dislocations of opposite sign, joined by a ribbon of intrinsic stacking fault. Each lies 20 Å from the nearest other, and the cell was strained to cancel its mean stress, except along the line. The two cores are chemically unlike, and can carry opposite charges, which shifts each one's electrostatic potential. One dislocation takes the defect.", "method": "Plane-wave PAW DFT in our DFT code, at 0 K, with no vibrations or spin–orbit coupling. Every run has a cutoff of 330 eV (the middle of its fade, and below the program's default for many elements) and Gaussian smearing of 0.01 eV. r²SCAN relaxed the structures, at its own lattice. The values in HSE06 and a dielectric-dependent r²SCAN hybrid (10.3% exact exchange, which is 1/ε∞ in r²SCAN) are single points on those. Each supercell's energy follows our DFT code's search for lower electronic states, magnetic ones included. The reference is a perfect supercell of 576 atoms with the same length along the line. Forces are under 0.02 eV/Å, at the k-point (¼, ¼, ¼). Charged cells have Kumagai and Oba's correction, with r²SCAN's static permittivity (a mean of 12.7), and the two cells are aligned by the potential at the atoms farthest from the cores. A charge counts only where our own test finds its carriers bound to the defect, and not spread through the cell or along a core. A carrier that only a hybrid's own relaxation would trap is missed.", "search": "At the core the learned potential PET-MAD made 64 relaxations, from unlike sites and from random leaps. At each charge of the main search another learned potential relaxed 44 starts. DFT relaxed 22 structures: the lowest of those and some sites picked for their strain or bonding, and at other charges its own lowest and some with a bond opened. The perfect crystal was searched likewise, with 4 in DFT.", "known_errors": "This kind of calculation missed its small check against measurements. In Si, r²SCAN binds neutral O 44% and neutral B 90% more strongly than measured, and neutral Au 53% more weakly, though measurements average over sites. A weaker check of sites, mostly against images of nitride alloys, passed with 9 of 10: in eight cases in GaN, AlN and diamond (four from one experiment) r²SCAN puts the solute on the observed side of the core, as its size alone would, and in GaN it picks the dislocation that gathers more Al, but not the one that gathers more Mg. Binding energies in other hosts, and the charge levels, are unchecked. In 15 repeats, a cell with 1.8 times the atoms changed r²SCAN's binding by 0.025 eV (3%) on average, and by up to 0.08 eV (20%) for a charged dopant in GaAs. In 5, a longer line changed it by 0.016 eV (1%) on average. In 29 random cases, two searches from different seeds, one twice as wide and neither with exchanges of atoms, gave main values within 0.05 eV in 25. For a vacancy and an interstitial in SiC they differed by 0.6 and 0.7 eV (19 and 66%). In 6 cases the energy at some charge differed by over 0.1 eV, so the other charges and the levels are less sure. On 67 bindings in 14 semiconductors, r²SCAN in VASP differed by 0.024 eV (2%) on average, and at most by 0.18 eV (43%), for Cu in InP. That leaves out five in which VASP ended in another spin state, and those in which it gave no value. In 58 tests of r²SCAN, PBEsol and RPBE on small cells, these settings gave forces within 0.5% of those at 600 eV with the default cores.", "doubts": ["A charged defect's binding here includes the electrostatic potential of a charged line, which depends on the distance to the other core, and in a real crystal on its screening.", "Some of these results are doubtful; see the notes after them."], "charge": {"at_the_core": 1, "in_the_perfect_crystal": 1}, "binding_energy_eV": {"r²SCAN": 0.04, "HSE06": 0.03, "dielectric-dependent r²SCAN hybrid": 0.03}, "agreement": "At least one is within 0.03 eV of zero, so the sign is unsure. They span 0.01 eV, or 30% of their mean size.", "by_charge": {"+1": {"r²SCAN at the core": "4 In at 2.59–2.64 Å, 0.0 μB", "r²SCAN in the perfect crystal": "4 In at 2.65 Å, 0.0 μB", "binding_eV": {"r²SCAN": 0.04, "HSE06": 0.03}}, "0": {"r²SCAN at the core": "4 In at 2.56–2.85 Å, 1.0 μB, and metastable, as freeing carriers to a band gains 0.14 eV", "r²SCAN in the perfect crystal": "leaves electrons in a band"}, "−1": {"r²SCAN at the core": "3 In at 2.51–2.53 Å, 0.0 μB", "r²SCAN in the perfect crystal": "leaves electrons in a band"}, "−3": {"r²SCAN at the core": "3 In at 2.51–2.57 Å, 0.0 μB, but not stable while the clean core is neutral, so the core itself may hold these carriers", "r²SCAN in the perfect crystal": "not calculated"}}, "charge_levels": {"about": "Transitions between the charges that count, in eV above the perfect crystal's valence edge, so with no shallow, hydrogen-like ones. HSE06 has only the charges that r²SCAN makes stable in or near its gap, at the core or in the crystal. The core's are given only within the window in which the clean core stays neutral, as judged by the clean array's bands and by opening a bond to trap two carriers.", "r²SCAN": {"crystal's_gap": 1.03, "in_the_perfect_crystal": "none found", "window": [0.49, 0.99], "at_the_core": "none found", "binding_eV_with_the_Fermi_level_at_the_window's_ends": [0.11, 1.11]}, "HSE06": {"crystal's_gap": 1.36, "in_the_perfect_crystal": "none found", "window": [0.55, 1.29], "at_the_core": {"+1/−1": 0.72}, "binding_eV_with_the_Fermi_level_at_the_window's_ends": [0.03, 1.16]}}, "by_place": {"about": "r²SCAN's binding at each unlike place that it relaxed, with the charge +1 there and in the perfect crystal. It leaves out 1 where the defect didn't hold that charge or the other dislocation changed, which may be lower.", "columns": ["x from the core's middle (Å)", "y", "the clean site's volume (% over the crystal's)", "nearest atoms", "binding (eV)"], "rows": [[1.0, -3.9, -5.0, "4 In at 2.59–2.64 Å", 0.04], [-3.8, -0.4, -4.6, "4 In at 2.58–2.67 Å", 0.02], [10.1, 9.9, 0.0, "4 In at 2.65–2.66 Å", 0.0, "between the dislocations"], [3.3, -0.4, -4.6, "4 In at 2.59–2.66 Å", -0.01], [-2.1, 3.0, 3.3, "4 In at 2.65–2.77 Å", -0.1], [-2.1, 3.0, 5.9, "4 In at 2.68–2.74 Å", -0.14], [-0.2, -0.6, -3.5, "1 P + 1 In at 2.18–2.63 Å", -0.66]]}, "structures_in_r²SCAN": {"about": "Of the main states. Atoms are given in Å from the guest, with z along the line, and at the core y normal to {111}. The crystal's nearest neighbours are 2.56 Å apart. A Löwdin charge depends on its basis, and suits only a comparison of the two places.", "clean_core": {"period_ang": 8.35, "in_8.35_ang_of_line": {"rings_of_3_4_5_or_7_atoms": {"5": 3}, "atoms_without_their_four_usual_neighbours": {"P bonded to 3 In and 1 P": 2}}, "shortest_and_longest_bonds_ang": {"In–P": [2.51, 2.68], "P–P": [2.24, 2.24]}, "least_and_greatest_bond_angle_deg": [89, 127]}, "at_the_core": {"ang_from_the_core's_middle": 4.1, "side": "the extra half-plane's (compressed)", "clean_site's_Voronoi_volume_percent_over_the_crystal's": -5.0, "clean_site's_neighbours": {"In": 4}, "electron's_potential_energy_at_the_clean_site_over_the_far_atoms'_eV": 0.05, "nearest_atoms": "4 In at 2.59–2.64 Å", "ang_off_its_site": 0.02, "host_atoms_that_moved_over_0.3_bonds": 0, "Lowdin_charge_e": -0.27, "moment_added_to_the_cell_muB": 0.0, "charge_correction_eV": 0.06, "atoms": ["S 0.00 0.00 0.00", "In -1.33 0.98 -1.99", "In -0.05 -2.60 -0.01", "In -1.30 0.98 2.05", "In 2.42 1.04 -0.21", "P -1.23 3.39 1.13", "P -1.27 3.40 -1.10", "P 3.47 0.18 1.91", "P 1.14 -3.21 2.12", "P 1.14 -3.22 -2.15", "P -2.49 -3.23 0.12", "P -3.68 0.12 -1.83", "P -0.15 0.26 -4.16", "P 3.48 0.17 -2.33", "P -0.15 0.26 4.20", "P 2.29 3.57 -0.36", "P -3.67 0.14 2.28"]}, "in_the_perfect_crystal": {"nearest_atoms": "4 In at 2.65 Å", "ang_off_its_site": 0.0, "host_atoms_that_moved_over_0.3_bonds": 0, "Lowdin_charge_e": -0.28, "moment_added_to_the_cell_muB": 0.0, "charge_correction_eV": 0.06, "atoms": ["S 0.00 0.00 0.00", "In 2.50 0.88 0.00", "In -1.25 0.88 2.17", "In 0.00 -2.65 0.00", "In -1.25 0.88 -2.17", "P -1.20 3.42 -2.07", "P -3.62 -0.01 2.08", "P -1.20 3.42 2.08", "P -3.62 -0.01 -2.08", "P 1.21 -3.40 -2.10", "P 3.61 -0.01 -2.10", "P 2.40 3.42 0.00", "P -2.42 -3.40 0.00", "P 3.61 -0.01 2.10", "P 1.21 -3.40 2.10", "P 0.01 -0.01 -4.18", "P 0.01 -0.01 4.18"]}}, "notes_on_the_results": {"doubts": ["At the main charge, a state 0.44 eV lower in r²SCAN was set aside, as the other dislocation's bonds had changed in it."]}, "run_times": ["r²SCAN relaxation of the host alone in the dipole's cell, with a search for lower electronic states, in our DFT code (576 atoms): 53 s on one H100.", "a search of a defect's sites and shapes, with the learned potential PET-MAD, 2 runs (576 atoms): 176 s each on 16 vCPUs (AMD EPYC, Intel Xeon).", "r²SCAN relaxation of the defect in the dipole's cell, with a search for lower electronic states, in our DFT code, 22 runs (576 atoms): 49 to 166 s each on one H100.", "relaxations with a learned potential, and not DFT, 7 runs (576 atoms): 2 to 12 s each on one shared H100.", "r²SCAN relaxation of the host after the guest has left, in the dipole's cell, with a search for lower electronic states, in our DFT code, 4 runs (576 atoms): 78 to 107 s each on one H100.", "HSE06 single point of the defect in the dipole's cell, with a search for lower electronic states, in our DFT code, 3 runs (576 atoms): 127 to 132 s each on one H100.", "HSE06 single point of the host alone in the dipole's cell, with a search for lower electronic states, in our DFT code (576 atoms): 116 s on one H100.", "r²SCAN relaxation of carriers that the clean core traps, in the dipole's cell, with a search for lower electronic states, in our DFT code, 2 runs (576 atoms): 64 to 370 s each on one H200.", "HSE06 single point of carriers that the clean core traps, in the dipole's cell, with a search for lower electronic states, in our DFT code (576 atoms): 123 s on one H100.", "dielectric-dependent r²SCAN hybrid single point of the defect in the dipole's cell, with a search for lower electronic states, in our DFT code (576 atoms): 159 s on one H100.", "dielectric-dependent r²SCAN hybrid single point of the host alone in the dipole's cell, with a search for lower electronic states, in our DFT code (576 atoms): 146 s on one H200.", "r²SCAN relaxation of the host alone in the perfect supercell, with a search for lower electronic states, in our DFT code (576 atoms): 46 s on one H100.", "r²SCAN relaxation of the defect in the perfect supercell, with a search for lower electronic states, in our DFT code, 4 runs (576 atoms): 49 to 61 s each on one H100.", "HSE06 single point of the defect in the perfect supercell, with a search for lower electronic states, in our DFT code (576 atoms): 126 s on one H100.", "HSE06 single point of the host alone in the perfect supercell, with a search for lower electronic states, in our DFT code (576 atoms): 111 s on one H200.", "dielectric-dependent r²SCAN hybrid single point of the defect in the perfect supercell, with a search for lower electronic states, in our DFT code (576 atoms): 163 s on one H100.", "dielectric-dependent r²SCAN hybrid single point of the host alone in the perfect supercell, with a search for lower electronic states, in our DFT code (576 atoms): 148 s on one H200."]}